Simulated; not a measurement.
{"title": "On HfF₄(100) with one added HfF₄ unit, one Hf atom takes 2 Cl in exchange for the surface's halide", "sort": "ligand exchange", "process": "A model of a step in thermal atomic layer etching. Materials and reagents are varied systematically, so this pair needn't be a known or workable etch.", "surface": "HfF₄(100) with one added HfF₄ unit. The reacting atom is the added Hf. As prepared it has 6 F as neighbours, of which 2 F are terminal. But the starting surface here is a rebuilt form that a search found, 0.09 eV below the prepared one in r²SCAN+rVV10, in which the Hf atom has 6 F as neighbours.", "notation": "Each energy is that of its equation's right side less the left, so it's negative where energy is released. What isn't in square brackets is a gas.", "series": [{"series": "On fluorides and fluorinated surfaces, a metal atom takes 2 Cl in exchange for the surface's halide", "what_changes": "the surface", "here": "HfF₄(100) with one added HfF₄ unit"}, {"series": "On surfaces of HfF₄, a metal atom takes 2 Cl in exchange for the surface's halide", "what_changes": "the face or the site", "here": "HfF₄(100) with one added HfF₄ unit"}, {"series": "On HfF₄(100) with one added HfF₄ unit, one Hf atom takes 2 of an anionic ligand in exchange for the surface's halide", "what_changes": "the ligand", "here": "Cl"}, {"series": "On HfF₄(100) with one added HfF₄ unit, one Hf atom takes one Cl after another", "what_changes": "their number", "here": 2}], "method": {"slab": "The slab was cut from the crystal, at r²SCAN+rVV10's lattice, as a stoichiometric and nonpolar one whose ending the learned potential PET-MAD chose. Both its sides were relaxed in r²SCAN+rVV10 before its lowest atoms were held. One formula unit was then put on top, in the lowest place that the potential found, as a model of a rough surface. A search with that potential then led to a lower form of its top, which DFT confirmed and relaxed. For this record DFT relaxed all but the 54 held atoms of the slab's 165 (Hf₃₃F₁₃₂), in a periodic cell of 12.51 by 12.51 Å at 104° (1.52 nm²) that is 35 Å high.", "dft": "Plane-wave PAW DFT in our DFT code, with a cutoff of 570 eV (around which the plane waves fade out), the Γ point alone, Gaussian smearing of 0.02 eV and a dipole correction. Each gas is one molecule in a box, at the same cutoff. Structures were converged on r²SCAN+rVV10's own forces, to 0.03 eV/Å unless a doubt says otherwise, by our optimiser, in which a learned potential only chooses the next point. Each energy is then a single point with a search for lower electronic states, magnetic ones included. The values in HSE06-D3(BJ), rev-vdW-DF2, RPBE and ωB97M-V are such single points on r²SCAN+rVV10's structures, and not those methods' own minima or saddles. RPBE has no dispersion term, so can put a state that dispersion binds, as it does a large adsorbed molecule, far too high.", "search": "Each changed surface was searched with the potential PET-MAD-S 1.6, learned from r²SCAN without spin, with D3(BJ) added, in 144 to 480 relaxations from random starts, short hot dynamics, ligands placed anew and hops of anions. Only forms in which every ligand is whole and bonded to the reacting atom, and no other metal atom has moved by over 1.6 Å, were counted. Those counts include a deeper search, from new starts and with more moves of anions, for the surface with 2 Cl on its Hf atom and 2 F fewer and the surface without its Hf atom and 4 F. The vacancy was also searched without the limit on moves, which gained 0.1 eV at most. More starts were then made from these states' forms and their relatives' (with other ligands, or more or fewer, on this slab or a like one), and most were first relaxed and ranked with a second learned potential. Such a start led DFT to the given form of [the starting surface] and [the surface with 1 Cl on its Hf atom and 1 F fewer]. This record's counts and times leave out that ranking, and the starts that weren't kept. Molecules' shapes and spins were searched with the learned potential OrbMol-v2. DFT relaxed the lowest one or few of each, and its own lowest is given. A lower form may exist.", "crystal": "The bulk crystal is HfF₄ in the space group C2/c, relaxed in r²SCAN+rVV10, with a 3×3×4 mesh of k-points."}, "known_errors": ["This sort missed our check against the temperatures at which chlorosilanes and TiCl₄ begin to etch fluoride powders, which tests only an order. Over 17 cases, the energy of an atom's whole removal from one flat face in r²SCAN+rVV10 put 28 of 38 like pairs (74%) in the measured order, where the mark was 75% and chance gives 50%. Those cases rest on seven slabs, and no other ligand or sort of surface was tested.", "A search with twice the effort and another seed led DFT to a form of one of the changed surfaces over 0.1 eV lower in 11 of 46 repeated cases (by up to 1.33 eV). Those repeats were made without any deeper search. On halides, slabs with 1.5 to 2.1 times the atoms changed 12 cases' energies by 0.076 eV on average (2.1% of their mean size), and by at most 0.22. VASP, on the same structures and where it found the same total moments, changed 26 cases' energies by 0.035 eV on average (1.3% of their mean size), and by at most 0.18. A finer k-mesh changed 24 cases' energies by 0.007 eV on average (0.2% of their mean size), and by at most 0.08.", "With two or more ligands on the atom, one search alone can miss a far lower form. ", "Molecules and crystals passed our check of the changes between like cases, against measured or tabulated enthalpies, which include the vibrations that these energies lack. r²SCAN+rVV10's mean errors, with their shares of the enthalpies' mean size, were 0.17 eV (5%) for 19 sublimations of halides, 0.10 eV (9%) for 13 gaseous dimers and adducts, 0.31 eV (33%) for 9 gas reactions that each exchange two to four F for Cl (half of it from InF₃ alone) and 0.33 eV (35%) for 4 reactions that form gaseous acetylacetonates. In the first two groups its values mostly lie above the enthalpies. On r²SCAN+rVV10's structures the four shares were 4, 8, 50 and 52% in HSE06-D3(BJ); 11, 10, 39 and 46% in rev-vdW-DF2; 43, 42, 41 and 53% in RPBE; 4, 5, 35 and 24% in ωB97M-V.", "Energies are electronic ones, extrapolated to no smearing, with no zero-point, thermal or entropy terms and no spin–orbit coupling. They hold for this slab and coverage, and the slab's size wasn't varied for this case.", "These are differences between minima. No barrier was calculated, nor any decomposition of the ligands, and each gas is the one written molecule, though some would condense or form larger ones."], "values": [{"quantity": "energy to take up the last ligand from its acid", "definition": "[the surface with 1 Cl on its Hf atom and 1 F fewer] + HCl → [the surface with 2 Cl on its Hf atom and 2 F fewer] + HF", "eV": {"r²SCAN+rVV10": 0.39, "HSE06-D3(BJ)": 0.24, "rev-vdW-DF2": 0.29, "RPBE": 0.26, "ωB97M-V": 0.35}, "agreement": "The 4 methods with dispersion agree on the sign, and span 0.15 eV, or 38% of r²SCAN+rVV10's value. RPBE, without dispersion, has the same sign as r²SCAN+rVV10."}, {"quantity": "energy for the atom to leave with its ligands", "definition": "[the surface with 2 Cl on its Hf atom and 2 F fewer] → [the surface without its Hf atom and 4 F] + HfF₂Cl₂", "eV": {"r²SCAN+rVV10": 1.96, "HSE06-D3(BJ)": 1.47, "rev-vdW-DF2": 1.15, "RPBE": -0.9, "ωB97M-V": 2.05}, "agreement": "The 4 methods with dispersion agree on the sign, and span 0.90 eV, or 46% of r²SCAN+rVV10's value. RPBE, without dispersion, has the opposite sign to r²SCAN+rVV10."}, {"quantity": "energy for the atom to leave as its plain halide", "definition": "[the starting surface] → [the surface without its Hf atom and 4 F] + HfF₄", "eV": {"r²SCAN+rVV10": 2.21, "HSE06-D3(BJ)": 1.61, "rev-vdW-DF2": 1.27, "RPBE": -0.78, "ωB97M-V": 2.27}, "agreement": "The 4 methods with dispersion agree on the sign, and span 1.00 eV, or 45% of r²SCAN+rVV10's value. RPBE, without dispersion, has the opposite sign to r²SCAN+rVV10."}, {"quantity": "energy of the whole removal from this site", "definition": "[the starting surface] + 2 HCl → [the surface without its Hf atom and 4 F] + HfF₂Cl₂ + 2 HF", "eV": {"r²SCAN+rVV10": 2.58, "HSE06-D3(BJ)": 1.85, "rev-vdW-DF2": 1.68, "RPBE": -0.35, "ωB97M-V": 2.63}, "agreement": "The 4 methods with dispersion agree on the sign, and span 0.95 eV, or 37% of r²SCAN+rVV10's value. RPBE, without dispersion, has the opposite sign to r²SCAN+rVV10."}, {"quantity": "energy of the whole removal from the bulk crystal", "definition": "[one Hf atom's share of the bulk crystal] + 2 HCl → HfF₂Cl₂ + 2 HF", "eV": {"r²SCAN+rVV10": 3.09, "HSE06-D3(BJ)": 2.63, "rev-vdW-DF2": 2.39, "RPBE": 0.91, "ωB97M-V": 3.14}, "agreement": "The 4 methods with dispersion agree on the sign, and span 0.75 eV, or 24% of r²SCAN+rVV10's value. RPBE, without dispersion, has the same sign as r²SCAN+rVV10."}, {"quantity": "energy to take up the last ligand from another reagent", "definition": "[the surface with 1 Cl on its Hf atom and 1 F fewer] + SiCl₄ → [the surface with 2 Cl on its Hf atom and 2 F fewer] + SiFCl₃", "eV": {"r²SCAN+rVV10": -0.15, "HSE06-D3(BJ)": -0.19, "rev-vdW-DF2": -0.19, "RPBE": -0.2, "ωB97M-V": -0.17}, "agreement": "The 4 methods with dispersion agree on the sign, and span 0.04 eV, or 27% of r²SCAN+rVV10's value. RPBE, without dispersion, has the same sign as r²SCAN+rVV10."}, {"quantity": "energy of the whole removal from this site by that reagent", "definition": "[the starting surface] + 2 SiCl₄ → [the surface without its Hf atom and 4 F] + HfF₂Cl₂ + 2 SiFCl₃", "eV": {"r²SCAN+rVV10": 1.49, "HSE06-D3(BJ)": 0.99, "rev-vdW-DF2": 0.73, "RPBE": -1.28, "ωB97M-V": 1.59}, "agreement": "The 4 methods with dispersion agree on the sign, and span 0.86 eV, or 58% of r²SCAN+rVV10's value. RPBE, without dispersion, has the opposite sign to r²SCAN+rVV10."}], "notes": ["HSE06-D3(BJ), rev-vdW-DF2 and above all RPBE put the prepared surface below the rebuilt one, which shifts their values wherever only one side is rebuilt.", "With 2 Cl, 1 of the surface's own F has gone to a new site, and that state's energy includes this, on which the methods can differ much."], "states": {"about": "All of these are r²SCAN+rVV10's, unless a key names another method. An atom's number is its place in the cell, and a bonded neighbour is any atom within about 1.3 times the sum of the covalent radii. A slab's gap and edges are those of the whole thin slab at its k-points, surface states and underside included, so they aren't the material's own. Where a molecule has no bound empty level, its LUMO is a state of its box. The dipole is the whole cell's, and is positive where its positive end is on top. Numbers differ from state to state. Positions are those of the reacting atom, its ligands and their bonded neighbours, or of the atoms around a vacancy, with the vacuum along +z.", "each": [{"state": "the starting surface", "formula": "Hf₃₃F₁₃₂", "other_starts_relaxed_by_dft_lie_higher_by_eV": [0.09], "bonded_neighbours_Å": {"Hf161": "F165 1.88, F150 1.98, F163 2.03, F162 2.05, F144 2.06, F164 2.07"}, "bonds_that_tie_it_to_the_surface_Å": {"Hf161": [1.98, 2.03, 2.05, 2.06, 2.07]}, "bader_charges_e": {"Hf161": 2.91}, "gap_eV": {"r²SCAN+rVV10": 5.83, "HSE06-D3(BJ)": 7.43}, "band_edges_from_the_vacuum_eV": {"r²SCAN+rVV10": {"highest_filled": -10.15, "lowest_empty": -4.32}, "HSE06-D3(BJ)": {"highest_filled": -11.32, "lowest_empty": -3.89}}, "dipole_e_Å": 0.37, "positions_Å": "F144 2.66 -0.51 17.29; F150 2.11 -2.61 18.68; Hf161 2.89 -0.89 19.29; F162 3.44 1.08 19.09; F163 0.98 -0.21 19.30; F164 4.79 -1.47 18.71; F165 3.14 -1.11 21.14"}, {"state": "the surface with 1 Cl on its Hf atom and 1 F fewer", "formula": "Hf₃₃ClF₁₃₁", "other_starts_relaxed_by_dft_lie_higher_by_eV": [0.12, 0.17, 0.3, 0.31], "bonded_neighbours_Å": {"Hf161": "F150 1.98, F163 2.03, F144 2.05, F162 2.05, F164 2.07, Cl165 2.31"}, "bonds_that_tie_it_to_the_surface_Å": {"Hf161": [1.98, 2.03, 2.05, 2.05, 2.07]}, "ligands'_bonds_to_metal_atoms_Å": ["Cl: Cl165–Hf161 2.31"], "rise_from_its_starting_place_Å": 0.01, "bader_charges_e": {"Hf161": 2.83, "Cl165": -0.6}, "gap_eV": {"r²SCAN+rVV10": 5.25, "HSE06-D3(BJ)": 6.36}, "dipole_e_Å": 0.41}, {"state": "the surface with 2 Cl on its Hf atom and 2 F fewer", "formula": "Hf₃₃Cl₂F₁₃₀", "other_starts_relaxed_by_dft_lie_higher_by_eV": [0.01, 0.03, 0.14], "bonded_neighbours_Å": {"Hf159": "F148 1.96, F163 2.03, F161 2.03, F160 2.08, Cl164 2.31, Cl165 2.60"}, "bonds_that_tie_it_to_the_surface_Å": {"Hf159": [1.96, 2.03, 2.03, 2.08]}, "ligands'_bonds_to_metal_atoms_Å": ["Cl: Cl164–Hf159 2.31", "Cl: Cl165–Hf32 2.64, Cl165–Hf159 2.60"], "rise_from_its_starting_place_Å": 0.16, "bader_charges_e": {"Hf159": 2.76, "Cl164": -0.59, "Cl165": -0.64, "sum over the ligands": -1.23}, "gap_eV": {"r²SCAN+rVV10": 5.01, "HSE06-D3(BJ)": 6.1}, "band_edges_from_the_vacuum_eV": {"r²SCAN+rVV10": {"highest_filled": -9.36, "lowest_empty": -4.36}, "HSE06-D3(BJ)": {"highest_filled": -10.02, "lowest_empty": -3.92}}, "dipole_e_Å": 0.34, "positions_Å": "Hf32 2.21 -3.96 16.94; F148 4.56 -1.37 18.78; Hf159 2.73 -1.13 19.46; F160 3.26 0.77 18.83; F161 0.92 -0.24 19.28; F163 2.11 -1.84 17.66; Cl164 2.93 -1.03 21.75; Cl165 2.32 -3.70 19.56"}, {"state": "HCl", "formula": "HCl", "bonded_neighbours_Å": {"H1": "Cl2 1.28"}, "bader_charges_e": {"H1": 0.29, "Cl2": -0.29}}, {"state": "HF", "formula": "HF", "bonded_neighbours_Å": {"H1": "F2 0.92"}, "bader_charges_e": {"H1": 0.72, "F2": -0.72}}, {"state": "the surface without its Hf atom and 4 F", "formula": "Hf₃₂F₁₂₈", "other_starts_relaxed_by_dft_lie_higher_by_eV": [0.29], "bonded_neighbours_Å": {"F144": "Hf24 1.88", "F149": "Hf32 1.87", "F160": "Hf29 1.87", "Hf24": "F144 1.88, F145 1.91, F123 2.11, F118 2.12, F132 2.16, F117 2.19, F133 2.23", "Hf25": "F143 1.87, F133 2.01, F119 2.02, F110 2.02, F124 2.04, F116 2.11", "Hf32": "F149 1.87, F111 2.06, F138 2.06, F135 2.07, F115 2.09, F140 2.13, F137 2.18", "Hf27": "8 F at 2.06 to 2.13"}, "gap_eV": {"r²SCAN+rVV10": 6.04, "HSE06-D3(BJ)": 7.61}, "dipole_e_Å": 0.0, "positions_Å": "Hf24 2.93 2.69 17.87; Hf25 -0.49 0.46 17.83; Hf27 2.47 -0.37 15.09; Hf32 2.19 -4.04 16.97; F144 3.65 1.93 19.43; F149 2.15 -3.84 18.83; F160 5.85 -2.02 18.85"}, {"state": "HfF₂Cl₂", "formula": "HfCl₂F₂", "bonded_neighbours_Å": {"Hf1": "F3 1.87, F2 1.87, Cl5 2.31, Cl4 2.31"}, "bader_charges_e": {"Hf1": 2.6, "F2": -0.68, "F3": -0.68, "Cl4": -0.62, "Cl5": -0.62}, "homo_lumo_gap_eV": {"r²SCAN+rVV10": 6.49, "HSE06-D3(BJ)": 7.46}, "positions_Å": "Hf1 7.90 8.15 7.96; F2 6.96 9.29 6.81; F3 6.66 7.28 9.06; Cl4 9.34 9.41 9.27; Cl5 9.07 6.59 6.72"}, {"state": "HfF₄", "formula": "HfF₄", "bonded_neighbours_Å": {"Hf1": "F5 1.89, F2 1.89, F4 1.89, F3 1.89"}, "bader_charges_e": {"Hf1": 2.78, "F5": -0.69}}, {"state": "SiCl₄", "formula": "SiCl₄", "bonded_neighbours_Å": {"Si1": "Cl3 2.02, Cl2 2.02, Cl5 2.02, Cl4 2.02"}, "bader_charges_e": {"Si1": 3.03, "Cl5": -0.76}}, {"state": "SiFCl₃", "formula": "SiCl₃F", "bonded_neighbours_Å": {"Si1": "F2 1.57, Cl3 2.01, Cl4 2.01, Cl5 2.01"}, "bader_charges_e": {"Si1": 3.14, "F2": -0.86, "Cl5": -0.76}}]}, "run_times": ["r²SCAN+rVV10 relaxation in our DFT code, with the learned potential PET-MAD choosing the steps, 15 runs (160 to 165 atoms): 95 to 231 s each on 16 vCPUs (AMD EPYC, AMD EPYC 9755, Intel Xeon).", "r²SCAN+rVV10 single point in our DFT code, with a search for lower electronic states, 15 runs (160 to 165 atoms): 169 to 678 s each on 16 vCPUs (AMD EPYC, AMD EPYC 9755, Intel Xeon).", "search for low forms with the learned potential PET-MAD and D3(BJ), 7 runs (160 to 165 atoms): 2,123 to 6,063 s each on 16 vCPUs (AMD EPYC).", "search for low forms with the learned potential PET-MAD and D3(BJ) (165 atoms): 3,298 s on 32 vCPUs (AMD EPYC).", "rev-vdW-DF2 single point in our DFT code, with a search for lower electronic states, 5 runs (160 to 165 atoms): 113 to 256 s each on 16 vCPUs (AMD EPYC, AMD EPYC 9755, Intel Xeon).", "RPBE single point in our DFT code, with a search for lower electronic states, 5 runs (160 to 165 atoms): 76 to 253 s each on 16 vCPUs (AMD EPYC, AMD EPYC 9755).", "HSE06-D3(BJ) single point in our DFT code, with a search for lower electronic states, 2 runs (165 atoms): 26 to 28 s each on one H100.", "ωB97M-V single point in our DFT code, with a search for lower electronic states, 2 runs (165 atoms): 86 to 94 s each on one H100.", "HSE06-D3(BJ) single point in our DFT code, with a search for lower electronic states, 3 runs (160 to 165 atoms): 25 to 27 s each on one H200.", "ωB97M-V single point in our DFT code, with a search for lower electronic states, 3 runs (160 to 165 atoms): 71 to 101 s each on one H200.", "search for a molecule's low forms with the learned potential OrbMol-v2, 6 runs (2 to 5 atoms): 9 to 19 s each on 8 vCPUs (AMD EPYC, Intel Xeon).", "r²SCAN+rVV10 relaxation of a molecule in our DFT code, with the learned potential OrbMol-v2 choosing the steps, 6 runs (2 to 5 atoms): 12 to 21 s each on 16 vCPUs (AMD EPYC).", "r²SCAN+rVV10 single point of a molecule in our DFT code, with a search for lower electronic states, 6 runs (2 to 5 atoms): 31 to 67 s each on 8 vCPUs (AMD EPYC).", "rev-vdW-DF2 single point of a molecule in our DFT code, with a search for lower electronic states, 6 runs (2 to 5 atoms): 18 to 26 s each on 8 vCPUs (AMD EPYC).", "RPBE single point of a molecule in our DFT code, with a search for lower electronic states, 6 runs (2 to 5 atoms): 9 to 17 s each on 8 vCPUs (AMD EPYC).", "HSE06-D3(BJ) single point of a molecule in our DFT code, with a search for lower electronic states, 4 runs (2 to 5 atoms): 17 to 28 s each on 8 vCPUs (AMD EPYC).", "ωB97M-V single point of a molecule in our DFT code, with a search for lower electronic states, 4 runs (2 to 5 atoms): 60 to 99 s each on 8 vCPUs (AMD EPYC).", "HSE06-D3(BJ) single point of a molecule in our DFT code, with a search for lower electronic states (5 atoms): 11 s on one H100.", "ωB97M-V single point of a molecule in our DFT code, with a search for lower electronic states (5 atoms): 23 s on one H200.", "HSE06-D3(BJ) single point of a molecule in our DFT code, with a search for lower electronic states (5 atoms): 11 s on one H200.", "ωB97M-V single point of a molecule in our DFT code, with a search for lower electronic states (5 atoms): 17 s on one H100.", "r²SCAN+rVV10 single point of the bulk crystal in our DFT code, with a search for lower electronic states (30 atoms): 32 s on 16 vCPUs (AMD EPYC).", "rev-vdW-DF2 single point of the bulk crystal in our DFT code, with a search for lower electronic states (30 atoms): 13 s on 16 vCPUs (AMD EPYC).", "RPBE single point of the bulk crystal in our DFT code, with a search for lower electronic states (30 atoms): 12 s on 16 vCPUs (AMD EPYC).", "HSE06-D3(BJ) single point of the bulk crystal in our DFT code, with a search for lower electronic states (30 atoms): 26 s on one H200.", "ωB97M-V single point of the bulk crystal in our DFT code, with a search for lower electronic states (30 atoms): 43 s on one H200."]}